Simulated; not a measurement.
{"series": "W(CO)* → W* + CO*, on the clean faces of conductors", "what_changes": "the face", "about": "These values are gathered from the members' own records, and the series may have further members that aren't given here. A pair of members is compared in the methods that have both. The methods disagree on it if two put it in opposite orders, each by more than any stated margin, and it's otherwise too close to tell if one is within that margin. Signs are counted likewise. A percentage is null where the mean size is within the margin. Agreement between methods doesn't show that they're right.", "quantities": [{"quantity": "the reaction's energy, in eV", "methods_and_checks": ["Plane-wave PAW DFT. rev-vdW-DF2 made the structures and vibrations, from starts that learned potentials proposed, and r²SCAN+rVV10, optB88-vdW and RPBE are single points on those structures. optB88-vdW is close kin to rev-vdW-DF2, so their agreement shows little, and RPBE has no dispersion, so it binds large fragments too weakly. A star marks what is adsorbed. Each fragment is alone in its cell on a clean face, where a film that grows is crowded and rough. Energies are electronic, with no zero-point energy unless they say so. Against 9 binding energies of H, O and small molecules on Ru, Rh and Ir, derived from measurements, the mean absolute error was 0.33 eV (29% of the mean size) in rev-vdW-DF2, 0.49 (43%) in r²SCAN+rVV10, 0.33 (29%) in optB88-vdW and 0.29 (25%) in RPBE. In rev-vdW-DF2, all of them were too strong. RPBE's error is mostly that of NH₃ and two alkanes, which it binds too weakly or not at all. In rev-vdW-DF2, 7 differences between them of over 0.2 eV (0.61 on average) were 25% off, and 100% had the right sign. So rev-vdW-DF2 missed our pass mark (0.2 eV and 25%, with differences under 50% off and 85% right in sign). Trends between faces are barely tested. No measured case had a halogen, a precursor or a large ligand, or was on Mo or a compound. In all 26 whole reactions that were checked against tabulated enthalpies (of metal halides, carbonyls and RuO₄), all four methods put the way from the gaseous precursor to the film too far uphill, by a mean 1.6 to 1.9 eV a molecule (47% to 57% of the mean size). Their spread doesn't show this error, and how it's shared among the steps is unknown."], "members": [{"member": "W(110)", "rev-vdW-DF2": 0.05, "r²SCAN+rVV10": 0.0, "optB88-vdW": 0.08, "RPBE": 0.14}, {"member": "tetragonal WSi₂(112)", "rev-vdW-DF2": 1.33, "r²SCAN+rVV10": 1.52, "optB88-vdW": 1.31, "RPBE": 1.48}], "agreement": {"margin": 0.05, "all methods but RPBE": {"on_each_member's_sign": {"agree": 1, "disagree": 0, "too_close_to_tell": 1}, "on_each_pair's_order": {"agree": 1, "disagree": 0}}, "all methods": {"on_each_member's_sign": {"agree": 1, "disagree": 0, "too_close_to_tell": 1}, "on_each_pair's_order": {"agree": 1, "disagree": 0}}, "r²SCAN+rVV10 against rev-vdW-DF2": {"on_each_member's_sign": {"agree": 1, "disagree": 0, "too_close_to_tell": 1}, "on_each_pair's_order": {"agree": 1, "disagree": 0}, "mean_difference": 0.07, "mean_absolute_difference_as_percent_of_the_mean_size": 17.4, "mean_absolute_difference_in_changes_between_members_as_percent_of_their_mean_size": 18.7}, "optB88-vdW against rev-vdW-DF2": {"on_each_member's_sign": {"agree": 1, "disagree": 0, "too_close_to_tell": 1}, "on_each_pair's_order": {"agree": 1, "disagree": 0}, "mean_difference": 0.005, "mean_absolute_difference_as_percent_of_the_mean_size": 3.6, "mean_absolute_difference_in_changes_between_members_as_percent_of_their_mean_size": 3.9}, "RPBE against rev-vdW-DF2": {"on_each_member's_sign": {"agree": 1, "disagree": 0, "too_close_to_tell": 1}, "on_each_pair's_order": {"agree": 1, "disagree": 0}, "mean_difference": 0.12, "mean_absolute_difference_as_percent_of_the_mean_size": 17.4, "mean_absolute_difference_in_changes_between_members_as_percent_of_their_mean_size": 4.7}}}, {"quantity": "the barrier, as the rise from the reactants to the highest of them, the top and the products, in eV", "methods_and_checks": ["Plane-wave PAW DFT. rev-vdW-DF2 made the structures and vibrations, from starts that learned potentials proposed, and r²SCAN+rVV10, optB88-vdW and RPBE are single points on those structures. optB88-vdW is close kin to rev-vdW-DF2, so their agreement shows little, and RPBE has no dispersion, so it binds large fragments too weakly. A star marks what is adsorbed. Each fragment is alone in its cell on a clean face, where a film that grows is crowded and rough. Energies are electronic, with no zero-point energy unless they say so. Against 15 barriers of small molecules on Ru, Rh, Ir and NiAl, derived from measurements (three are those of functionals that match molecular beams, one of them RPBE), the mean absolute error was 0.41 eV (46% of the mean size) in rev-vdW-DF2, 0.50 (55%) in r²SCAN+rVV10, 0.35 (39%) in optB88-vdW and 0.16 (18%) in RPBE. On average rev-vdW-DF2 put the 7 from the gas 0.56 eV (77%) too low, the 5 splittings on the surface 0.29 eV (31%) too low and the 3 recombinations 0.28 eV (22%) too high. In rev-vdW-DF2, 29 differences between them of over 0.2 eV (0.87 on average) were 58% off, and 86% had the right sign. So rev-vdW-DF2 missed our pass mark (0.2 eV and 25%, with differences under 50% off and 85% right in sign). RPBE met it. Trends between faces are barely tested. No measured case had a halogen, a precursor or a large ligand, or was on Mo or a silicide. In all 26 whole reactions that were checked against tabulated enthalpies (of metal halides, carbonyls and RuO₄), all four methods put the way from the gaseous precursor to the film too far uphill, by a mean 1.6 to 1.9 eV a molecule (47% to 57% of the mean size). Their spread doesn't show this error, and how it's shared among the steps is unknown."], "members": [{"member": "W(110)", "rev-vdW-DF2": 0.12, "r²SCAN+rVV10": 0.18, "optB88-vdW": 0.1, "RPBE": 0.14}, {"member": "tetragonal WSi₂(112)", "rev-vdW-DF2": 1.33, "r²SCAN+rVV10": 1.52, "optB88-vdW": 1.31, "RPBE": 1.48}], "agreement": {"margin": 0.05, "all methods but RPBE": {"on_each_member's_sign": {"agree": 2, "disagree": 0}, "on_each_pair's_order": {"agree": 1, "disagree": 0}}, "all methods": {"on_each_member's_sign": {"agree": 2, "disagree": 0}, "on_each_pair's_order": {"agree": 1, "disagree": 0}}, "r²SCAN+rVV10 against rev-vdW-DF2": {"on_each_member's_sign": {"agree": 2, "disagree": 0}, "on_each_pair's_order": {"agree": 1, "disagree": 0}, "mean_difference": 0.125, "mean_absolute_difference_as_percent_of_the_mean_size": 17.2, "mean_absolute_difference_in_changes_between_members_as_percent_of_their_mean_size": 10.7}, "optB88-vdW against rev-vdW-DF2": {"on_each_member's_sign": {"agree": 2, "disagree": 0}, "on_each_pair's_order": {"agree": 1, "disagree": 0}, "mean_difference": -0.02, "mean_absolute_difference_as_percent_of_the_mean_size": 2.8, "mean_absolute_difference_in_changes_between_members_as_percent_of_their_mean_size": 0.0}, "RPBE against rev-vdW-DF2": {"on_each_member's_sign": {"agree": 2, "disagree": 0}, "on_each_pair's_order": {"agree": 1, "disagree": 0}, "mean_difference": 0.085, "mean_absolute_difference_as_percent_of_the_mean_size": 11.7, "mean_absolute_difference_in_changes_between_members_as_percent_of_their_mean_size": 10.7}}}]}